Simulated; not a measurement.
{"formula": "PuRuB4", "space_group": "Cmmm", "property": "Mössbauer parameters", "of": {"nucleus": "99Ru"}, "method": {"name": "r²SCAN", "program": "dft", "known_error": "In our tests its isomer shifts missed 11 measured ones by 0.06 mm/s on average, of a range of 1.9."}, "notes": ["The parameters are for atoms at rest. Velocities are for the γ ray of 89.4 keV. The coupling is eQVzz, for the excited level's tabulated quadrupole moment Q of +231 mb (Stone, IAEA, INDC(NDS)-0833, 2021).", "The hyperfine field rests on the calculated magnetic order, leaves out its orbital and dipolar parts, which can be as large, and isn't given as a value. In our tests on two oxides, with parallel spins, it was 0.9 and 2.9 times the measured one.", "The isomer shift is against Ru metal, from the density at the nucleus by a straight line that is fitted to the measured shifts of 11 sites. Four of those are complex ions, which we calculated in salts of our own choice. We haven't compared this nucleus's calculated couplings with measured ones.", "Spin–orbit coupling is left out, which can move the gradients at and beside Pu. In our tests it moved some heavy elements' by next to nothing, and Bi's in Bi₂Se₃ by over half.", "The gradients are those of the magnetic state, whose order, uneven filling of the orbitals or slight distortion can give a site a gradient or an asymmetry that the structure's symmetry forbids.", "The remaining notes are on the crystal's structure and ground state.", "A partly filled 5f shell has several states in r²SCAN, and a calculation can end in one that is up to 0.1 eV per atom above the lowest, with another gap and another ranking of the magnetic orders. In our tests, r²SCAN's volumes for metals with moments on plutonium ran from 6% too small to 10% too large.", "The ground state's moments on plutonium are the spins alone, without the orbital moments that spin–orbit coupling brings. The real moments on plutonium, and their order, may be quite different, and in many such metals they vanish.", "DFT can miss strong correlation in the 5f bands of plutonium, so the real states at the Fermi level may be quite different.", "r²SCAN can give a metal moments that are too large, or that the real one lacks, and can choose the wrong order."], "values": {"sites": {"Ru": {"isomer_shift_mm_per_s": -0.19, "quadrupole_coupling_mm_per_s": 0.24, "Vzz_1e21_V_per_m2": 3.09, "asymmetry": 0.74, "Vzz_axis": "along c", "contact_hyperfine_field_T": null}}}, "structure": {"cell": {"a": 7.376, "b": 9.43, "c": 3.539}, "sites": [["Pu", "4i", 0, 0.1994, 0], ["Ru", "4g", 0.3161, 0, 0], ["B", "4h", 0.1248, 0, 0.5], ["B", "4j", 0, 0.4084, 0.5], ["B", "8q", 0.2211, 0.3423, 0.5]], "relaxed_in": "r²SCAN", "starting_structure": "a calculated one from the Materials Project"}, "ground_state": {"method": "r²SCAN", "program": "dft", "energy_above_hull_meV_per_atom": 0, "magnetic_order": "antiferromagnetic"}, "notes_on_the_results": {"notes": ["At Ru the calculation gives a contact hyperfine field of zero.", "By Löwdin's projections, Ru's d orbitals hold 7.01 electrons, and dxy + dx²−y² − (dxz + dyz)/2 − dz² is +0.17, with z along the axis of Vzz. These counts move charge from anions to cations, so they compare only between sites with like neighbours, and to about 0.03 electron. A positive imbalance makes Vzz more positive, but uneven p orbitals, which aren't counted, often outweigh it."]}, "run_times": {"this_property": ["r²SCAN single point with electric field gradients, 2 runs (24 atoms, spin-polarised): 35 s (392 k-points) and 46 s (810 k-points) on 16 vCPUs (AMD EPYC).", "r²SCAN single point (24 atoms, 392 k-points, spin-polarised): 39 s on 16 vCPUs (AMD EPYC).", "Together these used 32 vCPU-minutes."]}}